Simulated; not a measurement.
{"formula": "CaAl1.5Ga2.5O7", "space_group": "C2/c", "property": "random alloy", "of": {"alloy": "Ca(Al1-xGax)4O7", "x": 0.625}, "method": {"name": "r²SCAN on a special quasirandom cell of 120 atoms, at 0 K and without the entropy of mixing; the gap is HSE06's without spin–orbit coupling, self-consistent on one k-point, plus what a dense mesh adds in the end members, and with degenerate band edges averaged", "program": "The DFT code, and icet 4.0 for the arrangement", "known_error": "In our tests on crystals other than halides to which it gave 4 to 6 eV, HSE06 missed 14 measured band gaps by 0.4 eV on average, nearly always too narrow, and 28 edges of absorption by as much, either way; in 15 alloys, mostly of tetrahedral semiconductors, its bowing was 0.2 eV off on average."}, "notes": ["The distances are means over each shared site's 4 nearest atoms.", "Al is spread evenly over 2 kinds of site, though real atoms may prefer one.", "The formation energy is relative to fcc Ca, α-Ga, fcc Al and O₂ molecules."], "values": {"band_gap_eV": 4.91, "band_gap_with_spin_orbit_eV": 4.91, "gap_type": "direct", "valence_top_at": "Γ", "conduction_bottom_at": "Γ", "bowing_at_this_x_eV": 0.32, "end_members_gaps_in_this_structure_eV": {"CaAl4O7": 5.83, "CaGa4O7": 4.48}, "mixing_energy_meV_per_atom": 3.2, "interaction_parameter_eV_per_shared_site": 0.04, "formation_energy_eV_per_atom": -2.681, "density_g_per_cm3": 3.87, "volume_Å3_per_atom": 13.1, "volume_above_vegards_law_percent": 0.0, "mean_nearest_neighbour_distances_Å": {"Al–O": 1.77, "Ga–O": 1.84}}, "structure": {"cell": {"a": 13.018, "b": 9.024, "c": 5.551, "beta": 105.34}, "sites": [["Ca", "4e", 0, 0.2018, 0.25], [{"Al": 0.375, "Ga": 0.625}, "8f", 0.1208, 0.438, 0.7448], [{"Al": 0.375, "Ga": 0.625}, "8f", 0.1613, 0.0855, 0.8101], ["O", "4e", 0, 0.4651, 0.25], ["O", "8f", 0.1147, 0.0612, 0.0849], ["O", "8f", 0.1156, 0.2516, 0.6405], ["O", "8f", 0.193, 0.4402, 0.0807]], "relaxed_in": "r²SCAN", "starting_structure": "one between the relaxed CaAl4O7 and CaGa4O7, both begun in the structure of CaAl4O7, which is a measured one from the Crystallography Open Database"}, "ground_state": {"method": "r²SCAN", "program": "dft", "energy_above_hull_meV_per_atom": 5}, "notes_on_the_results": {"notes": ["The structure is the supercell's average, in CaAl4O7's symmetry, and the atoms lie up to 0.13 Å from its sites. A learned potential took the relaxation's first steps, and DFT finished it."]}, "run_times": {"this_property": ["r²SCAN single point (24 atoms, 36 k-points, spin-polarised): 15 s on 4 vCPUs (AMD EPYC).", "r²SCAN single point (24 atoms, 135 k-points): 9 s on 16 vCPUs (AMD EPYC).", "r²SCAN relaxation (24 atoms, 36 k-points, 6 steps): 7 s on 16 vCPUs (AMD EPYC).", "r²SCAN single point with band energies (24 atoms, 36 k-points, bands at 78 k-points): 8 s on 16 vCPUs (AMD EPYC).", "r²SCAN single point with band energies (24 atoms, 36 k-points, bands at 5 k-points): 8 s on 4 vCPUs (AMD EPYC).", "The learned potential PET-MAD, first guess at the structure, which DFT may not use (24 atoms): 16 s on 4 vCPUs (AMD EPYC).", "r²SCAN single point, 3 runs (24 atoms): from 14 s (40 k-points) to 23 s (32 k-points, spin-polarised) on 4 vCPUs (AMD EPYC), summing to 56 s.", "r²SCAN single point, 2 runs (24 atoms): 7 s (36 k-points, spin-polarised) and 12 s (135 k-points) on 16 vCPUs (AMD EPYC).", "r²SCAN relaxation, 3 runs: from 9 s (24 atoms, 24 k-points, 6 steps) to 85 s (120 atoms, 2×2×2 k-mesh, 4 steps) on 16 vCPUs (AMD EPYC), summing to 1.7 min.", "r²SCAN single point with band energies, 2 runs: 14 s (24 atoms, 32 k-points, bands at 78 k-points) and 18 s (120 atoms, 1 k-point, bands at 1 k-point) on 16 vCPUs (AMD EPYC).", "r²SCAN single point with band energies, 3 runs (24 atoms): from 7 s (5 k-points, bands at 2 k-points) to 17 s (32 k-points, bands at 5 k-points) on 4 vCPUs (AMD EPYC), summing to 33 s.", "The learned potential PET-MAD, relaxations of the shaken end members, with the choice of their supercell (120 atoms): 77 s on 4 vCPUs (AMD EPYC).", "HSE06 single point with band energies, 4 runs (24 atoms, bands at 2 k-points): from 22 s (5 k-points) to 31 s (24 k-points) on 16 vCPUs (AMD EPYC), summing to 1.8 min.", "icet and the learned potential PET-MAD, search for a special quasirandom structure, and its relaxation to start DFT from (120 atoms): 1.7 min on 4 vCPUs (AMD EPYC).", "r²SCAN+SOC single point with band energies, 2 runs (24 atoms, 5 k-points, bands at 2 k-points): 17 to 20 s each on 4 vCPUs (AMD EPYC).", "HSE06 single point with unfolded bands (120 atoms, 1 k-point, bands at 1 k-point): 13 min on 16 vCPUs (AMD EPYC).", "Together these used 5.0 vCPU-hours.", "Its runs, timed or not, include those on its pure end members."]}}